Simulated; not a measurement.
{"formula": "Ni2PdSn", "space_group": "Fm-3m", "property": "Bader charges", "method": {"name": "r²SCAN, with Bader's analysis of the density", "program": "our DFT code", "known_error": "In our tests on over 100 crystals, our DFT code's and VASP's mean charges of an element differed by 0.01 e in the median, and by about 0.3 e at most, in perchlorates, where our DFT code's match a calculation with all the electrons."}, "notes": ["A Bader charge is not an oxidation state: in a salt it's usually smaller, and in an alloy it also counts how the atoms share the space.", "Our own script averages the atoms' charges, and gives any maximum of the density on a bond between two like atoms of a non-metal or metalloid to those atoms.", "Electrons between the atoms, as in an electride, count as an atom's unless the density has a maximum there.", "The values leave out spin–orbit coupling."], "values": {"mean_charges_e": {"Ni": -0.06, "Pd": -0.42, "Sn": 0.55}, "mean_basin_volumes_Å3": {"Ni": 11.7, "Pd": 15.8, "Sn": 15.8}}, "structure": {"cell": {"a": 6.036}, "sites": [["Ni", "8c", 0.25, 0.25, 0.25], ["Pd", "4a", 0, 0, 0], ["Sn", "4b", 0.5, 0.5, 0.5]], "relaxed_in": "r²SCAN", "starting_structure": "a calculated one from the Alexandria database"}, "ground_state": {"method": "r²SCAN", "program": "our DFT code", "energy_above_hull_meV_per_atom": 87, "magnetic_order": "none"}, "run_times": {"this_property": ["Our DFT code, r²SCAN single point with Bader charges (4 atoms, 16×16×16 k-mesh): 10 s on 4 vCPUs (Intel Xeon)."]}}